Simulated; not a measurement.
{"formula": "Mg2FeSbO6", "space_group": "P2_1/m", "property": "electric field gradients and quadrupole couplings", "method": {"name": "r²SCAN+U (U = 2.5 eV on Fe)", "program": "dft", "known_error": "In our tests on 74 crystals, none a known magnet or with a U, 83 quadrupole couplings lay typically 10% from the measured ones, but small ones can be far off, and in four salts with nearly degenerate d orbitals Fe's Mössbauer splittings were mostly 1.6 to 3 times too large."}, "notes": ["The gradients are for atoms at rest. Vzz is the tensor's principal value of largest size. A coupling is the size of eQVzz/h, for the isotope's tabulated quadrupole moment Q (Stone, IAEA, INDC(NDS)-0833, 2021). A site's number counts its element's sites in the structure's order.", "Spin–orbit coupling is left out, which can move the gradients at and beside Sb. In our tests it moved some heavy elements' by next to nothing, and Bi's in Bi₂Se₃ by over half.", "The gradients are those of the magnetic state, whose order, uneven filling of the orbitals or slight distortion can give a site a gradient or an asymmetry that the structure's symmetry forbids. Where it makes a site's atoms differ, the largest is given. An NQR line leaves out the hyperfine field of that order, which would split it.", "The remaining notes are on the crystal's structure and ground state.", "In our tests on oxides, the gap in r²SCAN with a U missed measured ones by 0.5 eV on average, and was about as often too wide as too narrow.", "r²SCAN+U can choose the wrong magnetic order, or give one to a crystal that really has none."], "caution": "The crystal's structure or ground state is in some doubt; see the notes after the results.", "values": {"sites": {"Mg1": {"Vzz_1e21_V_per_m2": -2.29, "asymmetry": 0.11, "isotope": "25Mg", "quadrupole_coupling_size_MHz": 11.0, "highest_NQR_line_MHz": 3.3}, "Mg2": {"Vzz_1e21_V_per_m2": -1.62, "asymmetry": 0.2, "isotope": "25Mg", "quadrupole_coupling_size_MHz": 7.81, "highest_NQR_line_MHz": 2.33}, "Fe": {"Vzz_1e21_V_per_m2": -4.21, "asymmetry": 0.54}, "Sb": {"Vzz_1e21_V_per_m2": 16.5, "asymmetry": 0.25, "Vzz_axis": "towards a neighbouring O", "isotope": "121Sb", "quadrupole_coupling_size_MHz": 216, "highest_NQR_line_MHz": 64.1}, "O1": {"Vzz_1e21_V_per_m2": 8.4, "asymmetry": 0.19, "isotope": "17O", "quadrupole_coupling_size_MHz": 5.2, "highest_NQR_line_MHz": 1.55}, "O2": {"Vzz_1e21_V_per_m2": 4.76, "asymmetry": 0.25, "isotope": "17O", "quadrupole_coupling_size_MHz": 2.94, "highest_NQR_line_MHz": 0.873}, "O3": {"Vzz_1e21_V_per_m2": 9.01, "asymmetry": 0.26, "isotope": "17O", "quadrupole_coupling_size_MHz": 5.58, "highest_NQR_line_MHz": 1.65}, "O4": {"Vzz_1e21_V_per_m2": 8.98, "asymmetry": 0.2, "isotope": "17O", "quadrupole_coupling_size_MHz": 5.56, "highest_NQR_line_MHz": 1.65}}}, "structure": {"cell": {"a": 5.143, "b": 7.54, "c": 5.339, "beta": 90.61}, "sites": [["Mg", "2e", 0.0184, 0.25, 0.5701], ["Mg", "2e", 0.5068, 0.25, 0.0376], ["Fe", "2a", 0, 0, 0], ["Sb", "2d", 0.5, 0, 0.5], ["O", "2e", 0.6384, 0.25, 0.429], ["O", "2e", 0.8787, 0.25, 0.9313], ["O", "4f", 0.1829, 0.0691, 0.3226], ["O", "4f", 0.3283, 0.069, 0.8105]], "relaxed_in": "r²SCAN+U (U = 2.5 eV on Fe)", "starting_structure": "a calculated one from the Alexandria database"}, "ground_state": {"method": "r²SCAN+U", "program": "dft", "energy_above_hull_meV_per_atom": 87, "magnetic_order": "antiferromagnetic"}, "notes_on_the_results": {"notes": ["By Löwdin's projections, Sb's p orbital along the axis of Vzz holds 0.61 electrons, and the two across it 0.61 each on average. These counts move charge from anions to cations, so they compare only between sites with like neighbours, and to about 0.03 electron. In our tests an imbalance of under 0.2 electron followed the gradient poorly.", "The remaining notes are on the crystal's structure and ground state.", "Another structure of this formula, one from Alexandria in space group R3, lies 71 meV per atom below the crystal."]}, "run_times": {"this_property": ["r²SCAN+U single point with electric field gradients (40 atoms, 96 k-points, spin-polarised): 35 s on 16 vCPUs (AMD EPYC).", "r²SCAN+U single point (40 atoms, 96 k-points, spin-polarised): 58 s on 16 vCPUs (AMD EPYC).", "Together these used 25 vCPU-minutes."]}}